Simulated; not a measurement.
{"formula": "BaBiO2(NO3)", "space_group": "Cm", "property": "band gap", "method": {"name": "HSE06, without phonons or spin–orbit coupling, but for the values that name the coupling", "program": "dft", "known_error": "In our tests on 150 semiconductors to which it gave 1 to 4 eV, HSE06 missed the measured gap by 0.3 eV on average, and was up to about 1 eV too narrow in ionic ones."}, "notes": ["HSE06's band edges were sought on its k-mesh, at points where the ground state's bands lie at or near their edges, and where its own levels pointed to a narrower gap. So a place that symmetry doesn't fix is usually taken from those bands, and is only rough.", "The change that spin–orbit coupling makes to the gap is from HSE06 made self-consistent with it.", "Coordinates of k are in the reciprocal axes of the conventional cell."], "values": {"band_gap_eV": 3.37, "gap_type": "indirect", "valence_top_at": "zone-boundary point k = (0, 0, 0.5)", "conduction_bottom_at": "Γ", "least_direct_gap_eV": 3.52, "least_direct_gap_at": "near k = (0, 0, 0.33)", "band_gap_with_spin_orbit_eV": 3.36, "least_direct_gap_with_spin_orbit_eV": 3.51}, "structure": {"cell": {"a": 5.741, "b": 15.434, "c": 6.007, "beta": 90.62}, "sites": [["Ba", "4b", 0, 0.1521, 0], ["Bi", "4b", -0.0065, 0.3138, 0.4985], ["N", "2a", 0.4594, 0, 0.0297], ["N", "2a", 0.9763, 0, 0.5332], ["O", "2a", 0.0717, 0, 0.7238], ["O", "2a", 0.2788, 0, 0.1454], ["O", "4b", 0.0472, 0.4293, 0.972], ["O", "4b", 0.2421, 0.2496, 0.7216], ["O", "4b", 0.2443, 0.2515, 0.2758], ["O", "4b", 0.4291, 0.4295, 0.4418]], "relaxed_in": "r²SCAN", "starting_structure": "a calculated one from the Alexandria database"}, "ground_state": {"method": "r²SCAN", "program": "dft", "energy_above_hull_meV_per_atom": 0, "band_gap_eV": 2.46, "band_gap_with_spin_orbit_eV": 2.48, "magnetic_order": "none"}, "run_times": {"this_property": ["HSE06 single point with band energies, 2 runs (16 atoms): 33 s (20 k-points, bands at 2 k-points) and 44 s (36 k-points, bands at 4 k-points) on 16 vCPUs (AMD EPYC).", "HSE06+SOC single point with band energies (16 atoms, 20 k-points, bands at 2 k-points): 3.9 min on 16 vCPUs (AMD EPYC).", "Together these used 83 vCPU-minutes."]}}